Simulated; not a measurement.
{"formula": "FeAlTiO5", "space_group": "Cmc2_1", "property": "band gap and magnetic moments under pressure", "method": {"name": "r²SCAN+U (U = 2.5 eV on Fe and 1.4 eV on Ti), from cells of slightly less and more volume with the shape and atoms relaxed, at 0 K", "program": "dft", "known_error": "In our tests of r²SCAN on nine mostly stiff crystals without moments, the gap's dE/d ln V was on average 1.0 eV from the measured one and its dE/dP 7 meV per GPa, though a soft crystal's error per GPa can be many times that, and those tests say nothing of a magnet's slopes."}, "notes": ["The remaining notes are on the crystal's structure and ground state.", "In our tests on oxides, the gap in r²SCAN with a U missed measured ones by 0.5 eV on average, and was about as often too wide as too narrow.", "r²SCAN+U can choose the wrong magnetic order, or give one to a crystal that really has none."], "caution": "Some of these results are doubtful; see the notes after them.", "structure": {"cell": {"a": 3.699, "b": 9.676, "c": 9.662}, "sites": [["Fe", "4a", 0, 0.1381, 0], ["Al", "4a", 0, 0.1886, 0.3215], ["Ti", "4a", 0, 0.1321, 0.6359], ["O", "4a", 0, 0.0482, 0.1908], ["O", "4a", 0, 0.0537, 0.4549], ["O", "4a", 0, 0.2558, 0.8159], ["O", "4a", 0, 0.3039, 0.4912], ["O", "4a", 0, 0.314, 0.1575]], "relaxed_in": "r²SCAN+U (U = 2.5 eV on Fe and 1.4 eV on Ti)", "starting_structure": "a calculated one from the Materials Project"}, "values": {"gap_slope_with_pressure_meV_per_GPa": -1.5, "gap_slope_with_log_volume_eV": 0.31, "least_direct_gap_slope_with_log_volume_eV": 0.18, "log_moment_slope_with_log_volume": 0.05, "hydrostatic_bulk_modulus_GPa": 200}, "ground_state": {"method": "r²SCAN+U", "program": "dft", "energy_above_hull_meV_per_atom": 37, "band_gap_eV": 2.72, "magnetic_order": "antiferromagnetic"}, "notes_on_the_results": {"notes": ["With 2% less and more volume (steps of 0.02 in ln V), and the shape and atoms relaxed, in the same magnetic order, the pressure changes by +4.15 and −3.84 GPa, which is a bulk modulus of 200 GPa. Each 1% of volume changes a by 0.25%, b by 0.35% and c by 0.41%.", "The r²SCAN+U gap changes by −9 meV when squeezed and by +3 meV when stretched, so dE/d ln V is 0.31 eV and dE/dP is −1.5 meV per GPa. The two sides differ, so that slope is rough.", "The least direct gap changes by −6 meV when squeezed and by +1 meV when stretched, so its dE/d ln V is 0.18 eV and its dE/dP is −0.9 meV per GPa. The two sides differ, so that slope is rough.", "The integral of the spin density's size, which is 0.60 μB per atom, changes by −0.10% when squeezed and by +0.10% when stretched, so d ln m/d ln V is 0.05.", "A slope of under 1 eV in the volume is within the method's error, so even its sign is unsure."]}, "run_times": {"this_property": ["r²SCAN+U relaxation in a fixed cell, 7 runs (32 atoms, 108 k-points, spin-polarised): from 57 s (3 steps) to 1.9 min (5 steps) on 16 vCPUs (AMD EPYC), summing to 10 min.", "r²SCAN+U single point with band energies, 3 runs (32 atoms, 108 k-points, bands at 81 k-points, spin-polarised): 74 to 96 s each on 16 vCPUs (AMD EPYC), summing to 4.1 min.", "Together these used 3.8 vCPU-hours."]}}